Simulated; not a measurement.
{"formula": "TiZnSn", "space_group": "Amm2", "property": "Mössbauer parameters", "of": {"nucleus": "119Sn"}, "method": {"name": "r²SCAN", "program": "dft", "known_error": "In our tests its isomer shifts missed 27 measured ones by 0.12 mm/s on average, and its splittings were typically a quarter off, and too large for tin(II)."}, "notes": ["The parameters are for atoms at rest. Velocities are for the γ ray of 23.87 keV. The splitting has the sign of eQVzz, for the excited level's tabulated quadrupole moment Q of −132 mb (Stone, IAEA, INDC(NDS)-0833, 2021). A site's number counts its element's sites in the structure's order.", "The isomer shift is against CaSnO₃ or SnO₂, from the density at the nucleus by a straight line that is fitted to the measured shifts of 27 sites. How well it ranks similar crystals hasn't been tested.", "Spin–orbit coupling is left out, which can move the gradients at and beside Sn. In our tests it moved some heavy elements' by next to nothing, and Bi's in Bi₂Se₃ by over half.", "Where the asymmetry is near 1, the signs and Vzz's axis say little."], "structure": {"cell": {"a": 4.182, "b": 3.987, "c": 12.724}, "sites": [["Ti", "2a", 0, 0, 0], ["Ti", "2a", 0, 0, 0.31], ["Zn", "2b", 0.5, 0, 0.1499], ["Zn", "2b", 0.5, 0, 0.4907], ["Sn", "2a", 0, 0, 0.6496], ["Sn", "2b", 0.5, 0, 0.8438]], "relaxed_in": "r²SCAN", "starting_structure": "a calculated one from the Alexandria database"}, "values": {"sites": {"Sn1": {"isomer_shift_mm_per_s": 1.89, "quadrupole_splitting_mm_per_s": -1.76, "Vzz_1e21_V_per_m2": 21.0, "asymmetry": 0.21, "Vzz_axis": "along a"}, "Sn2": {"isomer_shift_mm_per_s": 1.74, "quadrupole_splitting_mm_per_s": -1.31, "Vzz_1e21_V_per_m2": 14.3, "asymmetry": 0.82, "Vzz_axis": "along c"}}, "mean_isomer_shift_mm_per_s": 1.81}, "ground_state": {"method": "r²SCAN", "program": "dft", "energy_above_hull_meV_per_atom": 62, "magnetic_order": "none"}, "notes_on_the_results": {"notes": ["By Löwdin's projections, Sn1's valence shell holds 1.52 s and 3.36 p electrons, of which the p orbital along the axis of Vzz holds 1.05 electrons, and the two across it 1.15 each on average; Sn2's valence shell holds 1.47 s and 3.34 p electrons, of which the p orbital along the axis of Vzz holds 1.05 electrons, and the two across it 1.15 each on average. These counts move charge from anions to cations, so they compare only between sites with like neighbours, and to about 0.03 electron. In our tests an imbalance of under 0.2 electron followed the gradient poorly. In a few test crystals an s electron was worth about +3.6 mm/s of shift, and a p electron −0.4."]}, "run_times": {"this_property": ["r²SCAN single point with electric field gradients (6 atoms, 3,900 k-points): 52 s on 16 vCPUs (Intel Xeon).", "r²SCAN single point with electric field gradients (6 atoms, 1,728 k-points): 58 s on 4 vCPUs (Intel Xeon).", "r²SCAN single point (6 atoms, 864 k-points): 51 s on 4 vCPUs (Intel Xeon).", "Together these used 21 vCPU-minutes."]}}